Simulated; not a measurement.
{"formula": "Hf4InSnN2", "space_group": "P-6m2", "property": "relaxed structure and formation energy", "method": {"name": "r²SCAN", "program": "dft", "known_error": "On compounds other than oxides and halides in our tests, it missed measured formation enthalpies by 0.06 eV per atom and volumes by 1.6% on average. Its competing phases and elements may have used any of our builds. Put on one zero, their energies agreed within 0.13 meV per atom in nine of ten, but about one magnetic run in fifty ended in another state."}, "notes": ["A learned potential took the relaxation's first steps, and DFT finished it. No distortion of lower symmetry was looked for, except any that an order of spins or orbitals brings, so the crystal may be unstable against one.", "The values with spin–orbit coupling rest on a further run, with no atom moved. All the others leave it out.", "The hull is built from a list of measured and predicted phases of these elements, in the same method. Most of those were relaxed by a learned potential and then loosely by DFT, which in a few left the potential's cell as it was.", "In our tests the cohesive energies of 22 transition metals missed by 0.4 eV per atom on average, and a compound carries its elements' errors in proportion.", "The states at the Fermi level are averaged over about 0.1 eV.", "A label such as Hf1 counts that element's sites, in the structure's order.", "Our list of phases has no other structure of this formula, so none was compared."], "values": {"formation_energy_eV_per_atom": -1.11, "energy_above_hull_meV_per_atom": 44, "cohesive_energy_eV_per_atom": 6.2, "band_gap_eV": 0.0, "states_at_fermi_level_per_eV_per_atom": 0.37, "unenhanced_sommerfeld_coefficient_mJ_per_K2_per_mol_of_atoms": 0.88, "density_g_per_cm3": 12.15, "volume_Å3_per_atom": 16.67, "magnetic_order": "none", "formation_energy_with_spin_orbit_eV_per_atom": -1.111, "band_gap_with_spin_orbit_eV": 0.0, "states_at_fermi_level_with_spin_orbit_per_eV_per_atom": 0.37, "dimensions_of_bonding": 3, "is_polar": false, "nearest_neighbours_Å": {"Hf–N": 2.24, "Hf–Sn": 3.02, "Hf–In": 3.08}, "neighbours": {"Hf1": "3 N at 2.27 Å, 3 Sn at 3.02 Å and 9 Hf (3 at 3.12 and 6 at 3.24 Å)", "Hf2": "3 N at 2.24 Å, 3 In at 3.08 Å and 9 Hf (3 at 3.12 and 6 at 3.24 Å)", "In": "6 Hf at 3.08 Å and 6 In at 3.24 Å [anticuboctahedron]", "Sn": "6 Hf at 3.02 Å and 6 Sn at 3.24 Å [anticuboctahedron]", "N": "6 Hf (3 at 2.24 and 3 at 2.27 Å) [NHf₆ octahedron]"}, "lowest_mixture_of_other_formulas": [{"formula": "Hf5Sn3N", "space_group": "P6_3/mcm", "share_of_atoms": 0.375, "formation_energy_eV_per_atom": -0.777, "structure_is_by_analogy": true}, {"formula": "HfN", "space_group": "P6_3/mmc", "share_of_atoms": 0.306, "formation_energy_eV_per_atom": -1.918, "structure_is_from": "OQMD"}, {"formula": "Hf2InN", "space_group": "P6_3/mmc", "share_of_atoms": 0.222, "formation_energy_eV_per_atom": -1.136, "structure_is_by_analogy": true}, {"formula": "Hf2In5", "space_group": "P4/mbm", "share_of_atoms": 0.097, "formation_energy_eV_per_atom": -0.251, "structure_is_from": "the Materials Project"}], "energy_above_that_mixture_meV_per_atom": 44}, "structure": {"cell": {"a": 3.244, "c": 14.63}, "sites": [["Hf", "2g", 0, 0, 0.3381], ["Hf", "2h", "1/3", "2/3", 0.1672], ["In", "1a", 0, 0, 0], ["Sn", "1d", "1/3", "2/3", 0.5], ["N", "2i", "2/3", "1/3", 0.251]], "relaxed_in": "r²SCAN", "before_relaxation": {"source": "a calculated one from the Open Quantum Materials Database", "space_group": "P-6m2", "cell": {"a": 3.244, "c": 14.717}, "sites": [["Hf", "2g", 0, 0, 0.3371], ["Hf", "2h", "1/3", "2/3", 0.1669], ["In", "1a", 0, 0, 0], ["Sn", "1d", "1/3", "2/3", 0.5], ["N", "2i", "2/3", "1/3", 0.2504]]}}, "notes_on_the_results": {"notes": ["Through its 3 N, each Hf shares edges with 3 Hf, and corners with 9 Hf (Hf–N–Hf 91 to 179°). That count leaves out In and Sn.", "The formation energy is relative to hcp Hf, tetragonal In, grey Sn and N₂ molecules.", "The HfN in the mixture lies 39 meV per atom below a measured form, which is in space group Fm-3m (COD 1539063).", "No lower state came from starting with parallel spins."]}, "run_times": {"relaxation_and_ground_state": ["The learned potential PET-MAD, first guess at the structure, which DFT may not use (8 atoms): 13 s on 4 vCPUs (AMD EPYC).", "r²SCAN single point, 5 runs (8 atoms): from 11 s (363 k-points, light settings) to 26 s (900 k-points) on 4 vCPUs (AMD EPYC), summing to 93 s.", "r²SCAN relaxation (8 atoms, 363 k-points, 6 steps): 28 s on 4 vCPUs (AMD EPYC).", "r²SCAN relaxation (8 atoms, 900 k-points, 5 steps): 15 s on 16 vCPUs (AMD EPYC).", "r²SCAN single point with band energies (8 atoms, 432 k-points, bands at 150 k-points): 37 s on 4 vCPUs (AMD EPYC).", "r²SCAN single point with density of states (8 atoms, 162 k-points, 1,296-point k-mesh for the density of states): 24 s on 4 vCPUs (AMD EPYC).", "r²SCAN+SOC single point with density of states (8 atoms, 162 k-points, 1,296-point k-mesh for the density of states): 26 s on 16 vCPUs (AMD EPYC).", "Together these used 24 vCPU-minutes."]}}